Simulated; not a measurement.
{"formula": "Y3Co7Si2", "space_group": "R-3m", "property": "magnetic moments under pressure", "method": {"name": "r²SCAN, from cells of slightly less and more volume with the shape and atoms relaxed, at 0 K", "program": "dft", "known_error": "In our tests of r²SCAN on three strongly magnetic metals, the net moment's fall with pressure was within 12% of the measured one in two of them, but three times too small in YFe₂, and in 29 crystals whose d ln m/d ln V was 1 or more, another meta-GGA found no magnetic order in half, and typically differed by a factor of two in the rest."}, "notes": ["The remaining notes are on the crystal's structure and ground state.", "r²SCAN puts the magnetic metals Cr, Fe and Co too low in energy beside many of their compounds, so one that has been made can seem unstable, most of all where that element is among its competing phases.", "r²SCAN can give a metal moments that are too large, or that the real one lacks, and can choose the wrong order."], "caution": "Some of these results are doubtful; see the notes after them.", "structure": {"cell": {"a": 5.136, "c": 22.945}, "sites": [["Y", "3a", 0, 0, 0], ["Y", "6c", 0, 0, 0.1411], ["Co", "3b", 0, 0, 0.5], ["Co", "18h", 0.1637, 0.8363, 0.4124], ["Si", "6c", 0, 0, 0.3306]], "relaxed_in": "r²SCAN", "starting_structure": "a calculated one from the Alexandria database"}, "values": {"log_moment_slope_with_log_volume": 1.59, "hydrostatic_bulk_modulus_GPa": 129}, "ground_state": {"method": "r²SCAN", "program": "dft", "energy_above_hull_meV_per_atom": 88, "magnetic_order": "antiferromagnetic"}, "notes_on_the_results": {"notes": ["With 2% less and more volume (steps of 0.02 in ln V), and the shape and atoms relaxed, in the same magnetic order, the pressure changes by +2.69 and −2.48 GPa, which is a bulk modulus of 129 GPa. Each 1% of volume changes a by 0.34% and c by 0.32%.", "The integral of the spin density's size, which is 0.98 μB per atom, changes by −3.28% when squeezed and by +3.07% when stretched, so d ln m/d ln V is 1.59.", "Its elastic constants didn't settle whether the structure is mechanically stable, and these results are for it with its symmetry kept."]}, "run_times": {"this_property": ["r²SCAN relaxation in a fixed cell, 7 runs (24 atoms, 338 k-points, spin-polarised): from 45 s (2 steps) to 96 s (4 steps) on 16 vCPUs (AMD EPYC), summing to 7.9 min."]}}